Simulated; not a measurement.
{"formula": "MgBr2", "space_group": "P-3m1", "property": "relaxed structure and ground state", "method": {"name": "r²SCAN+D4", "program": "dft", "in_general": "The crystal is relaxed with density functional theory in a plane-wave PAW code, using r²SCAN+D4, with spin. That is r²SCAN, a meta-GGA functional, with the D4 correction for dispersion forces. DFT starts from a learned potential's guess (PET-MAD or PET-OMat) where that lies near the starting structure, and from the starting structure too where the guess goes far. A few collinear magnetic orders are tried wherever a moment survives, and the relaxation keeps the starting symmetry unless such an order lowers it. All this is at 0 K, for perfectly ordered crystals, without zero-point energy, spin–orbit coupling or a Hubbard U. D4 adds an attraction between pairs of atoms, whose strength goes by their elements, their numbers of neighbours and their estimated charges, and a term for triples. For many elements the pairs' strength can change abruptly with the number of neighbours, which put steps of up to 40 meV per atom in the energies of their measured crystals as we scaled the cells. Such steps turned up with Be, Na, Mg, K, Ca, Cr, Mn, Fe, Co, Ni, Rb, Sr, Tc, Ru, Pd, In, Sn, Cs, Ba, Eu, Re, Os, Tl and Pb, though seldom with some of them. Smaller ones, of up to about 7 meV per atom, also turned up with some of the other elements, most often Mo and W."}, "notes": ["The dispersion term of r²SCAN+D4 can change abruptly with an atom's number of neighbours. As we scaled measured crystals' cells, this put steps of up to 29 meV per atom in the energies of some with Mg. We didn't check this crystal or its elements' references for such a step. One could make its cell and energy wrong."], "structure": {"cell": {"a": 3.836, "c": 6.342}, "sites": [["Mg", "1a", 0, 0, 0], ["Br", "2d", "1/3", "2/3", 0.2361]], "relaxed_in": "r²SCAN+D4", "starting_structure": "a calculated one from the Materials Project", "before_relaxation": {"space_group": "P-3m1", "cell": {"a": 3.857, "c": 6.402}, "sites": [["Mg", "1a", 0, 0, 0], ["Br", "2d", "1/3", "2/3", 0.2335]]}}, "values": {"volume_Å3_per_atom": 26.93, "density_g_per_cm3": 3.78, "formation_energy_eV_per_atom": -1.727, "band_gap_eV": 5.22, "least_direct_gap_eV": 5.22, "magnetic_order": "none"}, "measured": ["Measured at an unlisted temperature: a = 3.810 Å and c = 6.260 Å (Wyckoff, Crystal Structures, volume 1, 1963; COD 9009107). The relaxed volume is 2.7% larger. Only the cell is compared, since that entry's coordinates are uncertain."], "notes_on_the_results": {"notes": ["Relaxed MgBr₂: space group P-3m1, 3 atoms in the primitive cell, 26.93 Å³ per atom, 3.78 g/cm³", "Neighbours: Mg has 6 Br at 2.67 Å [MgBr₆ octahedron]. Br has 3 Mg at 2.67 Å. The shortest Mg–Mg distance is 3.84 Å.", "The strongest bonds, judged by their lengths, form layers, and the shortest contact between those is Br–Br at 4.01 Å.", "Formation energy: −1.727 eV per atom, from hcp Mg (space group P6_3/mmc) and solid Br₂ (space group Cmce).", "Magnetism: no moments survive from a start with parallel spins.", "Band gap (r²SCAN+D4): 5.22 eV, direct, at Γ."]}, "run_times": {"this_calculation": ["r²SCAN+D4 single point (3 atoms, 144 k-points, spin-polarised): 3 s on 4 vCPUs (AMD EPYC).", "r²SCAN+D4 relaxation, 2 runs (3 atoms): 4 s (144 k-points, 6 steps) and 4 s (576 k-points, 3 steps) on 4 vCPUs (AMD EPYC).", "r²SCAN+D4 single point with band energies, 2 runs (3 atoms, 144 k-points): 3 s (bands at 125 k-points) and 3 s (bands at 4 k-points) on 4 vCPUs (AMD EPYC).", "Together these used 68 vCPU-seconds."]}}